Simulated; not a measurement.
{"formula": "YAg2InO4", "space_group": "P-3m1", "property": "electric field gradients and quadrupole couplings", "method": {"name": "r²SCAN", "program": "dft", "known_error": "In our tests on 74 crystals, 83 quadrupole couplings of various elements lay typically 10% from the measured ones, and within 25% four times in five, though small ones can be far off."}, "notes": ["The gradients are for atoms at rest. Vzz is the tensor's principal value of largest size. A coupling is the size of eQVzz/h, for the isotope's tabulated quadrupole moment Q (Stone, IAEA, INDC(NDS)-0833, 2021). A site's number counts its element's sites in the structure's order.", "Spin–orbit coupling is left out, which can move the gradients at and beside In. In our tests it moved some heavy elements' by next to nothing, and Bi's in Bi₂Se₃ by over half.", "The remaining notes are on the crystal's structure and ground state.", "r²SCAN puts Cu's and Ag's filled d levels too high, so such a compound's gap is typically 0.8 to 1.5 eV too narrow, and can close."], "values": {"sites": {"Ag": {"Vzz_1e21_V_per_m2": -20.2, "asymmetry": 0.0}, "Y": {"Vzz_1e21_V_per_m2": 8.76, "asymmetry": 0.0}, "In": {"Vzz_1e21_V_per_m2": 9.79, "asymmetry": 0.0, "Vzz_axis": "along c", "isotope": "115In", "quadrupole_coupling_size_MHz": 183, "highest_NQR_line_MHz": 30.4}, "O1": {"Vzz_1e21_V_per_m2": 6.31, "asymmetry": 0.0, "isotope": "17O", "quadrupole_coupling_size_MHz": 3.91, "highest_NQR_line_MHz": 1.17}, "O2": {"Vzz_1e21_V_per_m2": 1.72, "asymmetry": 0.0, "isotope": "17O", "quadrupole_coupling_size_MHz": 1.06, "highest_NQR_line_MHz": 0.319}}}, "structure": {"cell": {"a": 3.399, "c": 12.514}, "sites": [["Ag", "2d", "1/3", "2/3", 0.2523], ["Y", "1a", 0, 0, 0], ["In", "1b", 0, 0, 0.5], ["O", "2d", "1/3", "2/3", 0.0874], ["O", "2d", "1/3", "2/3", 0.4185]], "relaxed_in": "r²SCAN", "starting_structure": "a calculated one from the Open Quantum Materials Database"}, "ground_state": {"method": "r²SCAN", "program": "dft", "energy_above_hull_meV_per_atom": 20, "magnetic_order": "none"}, "notes_on_the_results": {"notes": ["By Löwdin's projections, In's p orbital along the axis of Vzz holds 0.41 electrons, and the two across it 0.39 each on average. These counts move charge from anions to cations, so they compare only between sites with like neighbours, and to about 0.03 electron. In our tests an imbalance of under 0.2 electron followed the gradient poorly."]}, "run_times": {"this_property": ["r²SCAN single point with electric field gradients (8 atoms, 363 k-points): 8 s on 4 vCPUs (AMD EPYC).", "r²SCAN single point (8 atoms, 363 k-points): 10 s on 4 vCPUs (AMD EPYC).", "Together these used 72 vCPU-seconds."]}}